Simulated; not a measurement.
{"formula": "Cu3TaS4", "space_group": "P-43m", "property": "second-order optical susceptibility", "method": {"name": "r²SCAN perturbation theory to third order, for the electrons at low frequency with the ions held", "program": "The DFT code, with our own scripts for the figures over directions", "known_error": "In our tests on 17 crystals with gaps over 1.5 eV in r²SCAN, a main entry was typically 15% from the one measured with infrared light and at worst 3 times it, in NaNO₂, and small entries were far rougher."}, "notes": ["The response has local fields but no excitons, and keeps r²SCAN's own gap, which is about 2.3 eV on its k-mesh, though a mesh can miss the band edges.", "d is half of χ⁽²⁾, in Voigt's notation with x, y and z along a, b and c. Symmetry, and Kleinman's at low frequency, gives the entries that aren't listed, and all change sign in the inverted crystal.", "A powder's d is Kurtz and Perry's root mean square over orientations, which ignores phase matching. The largest d is a size, without its sign.", "Copper's filled 3d levels lie too high in r²SCAN, which often makes the gap far too narrow, so the electrons' response may be several times too large.", "A direction in square brackets is a lattice vector's.", "The values leave out spin–orbit coupling.", "The remaining notes are on the crystal's structure and ground state.", "r²SCAN puts Cu's and Ag's filled d levels too high, so such a compound's gap is typically 0.6 to 1.1 eV too narrow, and can close."], "structure": {"cell": {"a": 5.493}, "sites": [["Cu", "3c", 0, 0.5, 0.5], ["Ta", "1b", 0.5, 0.5, 0.5], ["S", "4e", 0.2576, 0.2576, 0.2576]], "relaxed_in": "r²SCAN", "starting_structure": "a calculated one from the Materials Project"}, "values": {"powder_d_pm_per_V": 5.66, "largest_d_with_pump_and_harmonic_polarised_alike_pm_per_V": 7.73, "light_polarised_for_that_d": "along [111]", "d_pm_per_V": {"d14": -6.7}, "refractive_index": 2.411, "miller_ratio_pm_per_V": 0.051}, "measured": ["Measured on TaCu3S4 (P-43m): refractive index 2.19 (film, at 852 nm, optical interference fringes).", "Measured on TaCu3S4 (P-43m): refractive index 2.45 (film, at 477 nm, optical interference fringes)."], "ground_state": {"method": "r²SCAN", "program": "dft", "energy_above_hull_meV_per_atom": 0, "magnetic_order": "none"}, "notes_on_the_results": {"notes": ["Miller's ratio is the powder's d over the cube of the mean linear susceptibility. The run bounds its own numerical error at 0.01 pm/V in an entry of d."]}, "run_times": {"this_property": ["r²SCAN DFPT Raman tensors and χ⁽²⁾ with their ground state (8 atoms, 5×5×5 k-mesh, further k-points of its own for the field's response): 22 s on 16 vCPUs (Intel Xeon)."]}}